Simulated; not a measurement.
{"formula": "AgAu5Al4", "space_group": "Immm", "property": "optical response and colour of a metal", "method": {"name": "r²SCAN", "program": "dft", "known_error": "In our tests on 21 metals, its reflectance near 633 nm missed the measured one by 4 percentage points in the median, but by 19 to 28 in copper, TiN and AuAl₂, and in an earlier test by 38 in VN."}, "notes": ["The spectrum is that of independent particles, without local fields or spin–orbit coupling. The free electrons' damping isn't calculated, but taken as 0.1 eV. The transitions between bands are smeared by 0.1 eV, and their lifetimes, which would smooth peaks and dips, are left out.", "A reflectance is a flat surface's at normal incidence, and the colour is that of its mirror reflection in daylight. They and ε are means over polarisations. The film is free-standing and has that mean ε, and the sunlight is AM1.5G. The sphere is far smaller than the wavelength, and a value for a range is a mean over photon energy.", "r²SCAN puts the filled d bands of Au too high, so any transitions from them begin too low, in a true metal by some tenths of an eV.", "The lowest plasmon is taken as the first energy at which ε₁ rises through zero with an ε₂ under 2, or under 5 if that zero is sharp."], "structure": {"cell": {"a": 2.865, "b": 10.337, "c": 11.862}, "sites": [["Ag", "2a", 0, 0, 0], ["Au", "2c", 0.5, 0.5, 0], ["Au", "8l", 0, 0.3266, 0.338], ["Al", "4g", 0, 0.2852, 0], ["Al", "4i", 0, 0, 0.2765]], "relaxed_in": "r²SCAN", "starting_structure": "a calculated one from the Alexandria database"}, "values": {"unscreened_plasma_energy_of_free_electrons_eV": 5.79, "least_unscreened_plasma_energy_over_polarisations_eV": 5.67, "polarisation_of_plasmon_and_onset": "none, as they are those of the mean ε", "lowest_plasmon_eV": null, "interband_onset_eV": null, "reflectance_percent": {"450 nm": 68, "550 nm": 69, "633 nm": 67, "650 nm": 67}, "permittivity_at_633_nm": {"ε1": -12, "ε2": 24}, "interband_ε2": {"0.5 eV": 124, "0.75 eV": 57, "1 eV": 36, "1.25 eV": 29, "1.5 eV": 25, "2 eV": 24, "3 eV": 9.4, "5 eV": 4.6}, "plasmonic_quality_−ε1/ε2_at_633_nm": 0.49, "colour_CIELAB": {"L*": 86, "a*": 0, "b*": 1, "C*": 1}, "sunlight_absorbed_by_an_opaque_piece_percent": 28, "daylight_through_a_10_nm_film_percent": 20, "width_of_hyperbolic_range_eV": 0.0, "absorption_of_a_small_sphere_in_water_um2_per_um3": {"400 to 700 nm": 14, "700 to 1350 nm": 3.8}, "mean_interband_ε2_from_800_to_2500_nm": 47}, "ground_state": {"method": "r²SCAN", "program": "dft", "energy_above_hull_meV_per_atom": 111, "magnetic_order": "none"}, "notes_on_the_results": {"notes": ["The free electrons' plasma energy is 5.79 eV (5.9 along a, 5.8 along b and 5.7 along c). The mean ε₁ first rises through zero at 8.96 eV, but with an ε₂ of 2.5 that is too damped to count as a plasmon. With such a loss a zero counts only if its width is under a fifth of its energy, and this one's width is more than that energy. The mean ε has no plasmon up to 21 eV.", "The mean ε₂ of the transitions between bands is already over 1 at 0.3 eV, the lowest energy that is looked at, so no onset is given.", "At 633 nm, depending on the polarisation, it reflects 65% along a, 70% along b and 67% along c, a contrast of 6 points by the unrounded values.", "The absorption of a small sphere of it in water has no strong, clear peak between 0.5 and 5 eV, but rises to 109 μm² per μm³ by 5 eV. The sphere's plasmon needs ε₁ near −3.5 and a small ε₂."]}, "run_times": {"this_property": ["r²SCAN single point with independent-particle optics (10 atoms, 375 k-points, 118 bands, k·p interpolation between the k-points): 2.8 min on 4 vCPUs (Intel Xeon)."]}}